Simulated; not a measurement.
{"formula": "ZrTi2O6", "space_group": "Cm", "property": "Raman spectrum", "method": {"name": "harmonic modes at Γ, from force constants, Born charges and Raman tensors by perturbation theory in r²SCAN, with Placzek's formula for a powder's areas at 532 nm and 300 K, off resonance", "program": "The DFT code, with our own scripts for the modes, their symmetries and their areas", "known_error": "In our tests on 40 insulators, half of 110 measured Raman lines were met within 1.4%, and nine in ten within 7%; the line of largest area was the one that is measured strongest in 8 of 10 crystals (whose spectra we took from memory), and no efficiency was set against a measured one."}, "notes": ["Strongest means of largest area. Widths aren't calculated, and a narrow line may stand taller.", "Only a few kinds of bond are examined in naming a mode's motion, so it may also stretch others.", "The remaining notes are on the crystal's structure and ground state.", "In a wide-gap oxide of Ti, V, Nb, Ta, Mo or W, the gap in r²SCAN is typically 0 to 15% below the measured edge of absorption, by our tests."], "values": {"lines_allowed_by_symmetry": 24, "strongest_line_cm-1": 194, "strongest_line_percent_of_area": 18, "strongest_line_efficiency_1e-9_per_cm_per_sr": 480, "total_efficiency_1e-9_per_cm_per_sr": 2700, "lines": [{"frequency_cm-1": 100, "symmetry": "A″", "area_percent_of_strongest": 32, "kinetic_energy_and_motion": "Zr 61%, O 19%, Ti 19%"}, {"frequency_cm-1": 146, "symmetry": "A′", "area_percent_of_strongest": 10, "kinetic_energy_and_motion": "O 47%, Zr 46%"}, {"frequency_cm-1": 194, "symmetry": "A″", "area_percent_of_strongest": 100, "kinetic_energy_and_motion": "Ti 87%"}, {"frequency_cm-1": 199, "symmetry": "A′", "area_percent_of_strongest": 9, "kinetic_energy_and_motion": "O 48%, Ti 48%"}, {"frequency_cm-1": 222, "symmetry": "A″", "area_percent_of_strongest": 28, "kinetic_energy_and_motion": "O 81%, Ti 17%"}, {"frequency_cm-1": 243, "symmetry": "A′", "area_percent_of_strongest": 15, "kinetic_energy_and_motion": "O 82%"}, {"frequency_cm-1": 253, "symmetry": "A′", "area_percent_of_strongest": 21, "kinetic_energy_and_motion": "O 57%, Zr 29%"}, {"frequency_cm-1": 264, "symmetry": "A″", "area_percent_of_strongest": 23, "kinetic_energy_and_motion": "O 72%, Ti 28%"}, {"frequency_cm-1": 283, "symmetry": "A′", "area_percent_of_strongest": 26, "kinetic_energy_and_motion": "O 68%, Ti 24%"}, {"frequency_cm-1": 302, "symmetry": "A″", "area_percent_of_strongest": 18, "kinetic_energy_and_motion": "O 99%"}, {"frequency_cm-1": 304, "symmetry": "A′", "area_percent_of_strongest": 27, "kinetic_energy_and_motion": "O 43%, Ti 38%, Zr 18%"}, {"frequency_cm-1": 356, "symmetry": "A′", "area_percent_of_strongest": 41, "kinetic_energy_and_motion": "O 70%, Ti 25%"}, {"frequency_cm-1": 387, "symmetry": "A′", "area_percent_of_strongest": 26, "kinetic_energy_and_motion": "O 67%, Ti 31%; stretches Ti–O"}, {"frequency_cm-1": 403, "symmetry": "A′", "area_percent_of_strongest": 8, "kinetic_energy_and_motion": "O 81%"}, {"frequency_cm-1": 423, "symmetry": "A′", "area_percent_of_strongest": 6, "kinetic_energy_and_motion": "Ti 51%, O 43%; stretches Ti–O"}, {"frequency_cm-1": 456, "symmetry": "A″", "area_percent_of_strongest": 1, "kinetic_energy_and_motion": "O 91%"}, {"frequency_cm-1": 493, "symmetry": "A′", "area_percent_of_strongest": 11, "kinetic_energy_and_motion": "O 63%, Ti 36%"}, {"frequency_cm-1": 504, "symmetry": "A′", "area_percent_of_strongest": 4, "kinetic_energy_and_motion": "O 91%"}, {"frequency_cm-1": 561, "symmetry": "A′", "area_percent_of_strongest": 10, "kinetic_energy_and_motion": "O 92%; stretches Ti–O"}, {"frequency_cm-1": 563, "symmetry": "A″", "area_percent_of_strongest": 14, "kinetic_energy_and_motion": "O 93%; stretches Ti–O"}, {"frequency_cm-1": 617, "symmetry": "A′", "area_percent_of_strongest": 25, "kinetic_energy_and_motion": "O 93%; stretches Ti–O"}, {"frequency_cm-1": 691, "symmetry": "A′", "area_percent_of_strongest": 14, "kinetic_energy_and_motion": "O 93%; stretches Ti–O"}, {"frequency_cm-1": 702, "symmetry": "A″", "area_percent_of_strongest": 64, "kinetic_energy_and_motion": "O 97%; stretches Ti–O"}, {"frequency_cm-1": 807, "symmetry": "A′", "area_percent_of_strongest": 21, "kinetic_energy_and_motion": "O 94%; stretches Ti–O"}], "optical_modes_by_where_symmetry_allows_them": {"Raman and infrared": "16A′ + 8A″"}, "mean_electronic_permittivity": 5.39}, "structure": {"cell": {"a": 9.819, "b": 3.653, "c": 6.625, "beta": 118.86}, "sites": [["Zr", "2a", 0, 0, 0], ["Ti", "2a", 0.1547, 0, 0.6007], ["Ti", "2a", 0.7991, 0, 0.3573], ["O", "2a", 0.2382, 0, 0.3471], ["O", "2a", 0.3344, 0, 0.8723], ["O", "2a", 0.6215, 0, 0.0568], ["O", "2a", 0.6812, 0, 0.5496], ["O", "2a", 0.9464, 0, 0.2632], ["O", "2a", 0.9913, 0, 0.6725]], "relaxed_in": "r²SCAN", "starting_structure": "a calculated one from the Alexandria database"}, "ground_state": {"method": "r²SCAN", "program": "dft", "energy_above_hull_meV_per_atom": 45, "magnetic_order": "none"}, "notes_on_the_results": {"notes": ["In the vibration at 194 cm⁻¹, with the largest move of an atom taken as 0.1 Å, the first-order changes of length include −0.06 to +0.06 Å for Ti–O (1.81 to 2.09 Å long, and changing most at 1.90).", "For the three strongest lines, the sites with at least 15% of the kinetic energy are: Ti2 (49%) and Ti1 (38%) in the A″ line at 194 cm⁻¹; O1 (64%) and O4 (24%) in the A″ line at 702 cm⁻¹; O3 (36%) in the A′ line at 356 cm⁻¹. An element's sites are numbered in the structure's order.", "Polar modes are given at their transverse frequencies, with only the Raman area that is scattered within about 15 cm⁻¹ of those. Their longitudinal and oblique waves scatter at other frequencies, up to 878 cm⁻¹, and are left out of the lines, the total and the shares.", "A separate calculation of its harmonic spectrum, by frozen waves, found no imaginary mode at its own wavevectors.", "The remaining notes are on the crystal's structure and ground state.", "Another structure of this formula, one from the Materials Project in space group P1, lies 12 meV per atom below the crystal."]}, "run_times": {"this_property": ["r²SCAN DFPT Γ-point phonons, permittivity and Born charges with their ground state (9 atoms, 108 k-points, further k-points of its own for the field's response): 14 s on 16 vCPUs (AMD EPYC).", "r²SCAN DFPT Raman tensors and χ⁽²⁾ with their ground state (9 atoms, 75 k-points, further k-points of its own for the field's response): 51 s on 16 vCPUs (AMD EPYC).", "Together these used 17 vCPU-minutes."]}}